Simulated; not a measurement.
{"formula": "Ca3AgAu6Ge4", "space_group": "Imm2", "property": "plasma frequency and Fermi velocity", "method": {"name": "r²SCAN", "program": "The DFT code and BoltzTraP2 26.3.1", "known_error": "In our tests on 28 metals, its plasma frequencies missed the measured ones by 13% in the median and were mostly too high, most of all in the magnets Fe and FeSn, at 1.7 and 2.6 times the measured."}, "notes": ["BoltzTraP2 interpolated the bands from 901 irreducible k-points. The sums over the Fermi surface are at 300 K, without spin–orbit coupling. The plasma frequency is Drude's, unscreened. All electrons are taken to have one mean free path λ, which isn't calculated. Correlations that make electrons heavier are left out."], "values": {"plasma_frequency_eV": 3.62, "rms_fermi_velocity_1e5_m_per_s": 5.73, "resistivity_times_mean_free_path_1e-16_ohm_m2": 23.7, "lowest_plasma_frequency_eV": 2.79, "highest_plasma_frequency_eV": 4.75, "resistivity_times_mean_free_path_along_best_axis_1e-16_ohm_m2": 13.9, "resistivity_times_mean_free_path_along_worst_axis_1e-16_ohm_m2": 39.1}, "structure": {"cell": {"a": 4.426, "b": 13.209, "c": 9.588}, "sites": [["Ca", "2a", 0, 0, 0], ["Ca", "4d", 0, 0.3074, 0.0024], ["Ag", "2b", 0, 0.5, 0.1961], ["Au", "2a", 0, 0, 0.5017], ["Au", "2b", 0, 0.5, 0.8125], ["Au", "4d", 0, 0.1341, 0.7388], ["Au", "4d", 0, 0.3423, 0.6178], ["Ge", "4d", 0, 0.1324, 0.2756], ["Ge", "4d", 0, 0.3203, 0.3551]], "relaxed_in": "r²SCAN", "starting_structure": "a calculated one, made by putting other elements into a structure from the Materials Project or the Crystallography Open Database and relaxing it with the learned potential PET-OMat"}, "ground_state": {"method": "r²SCAN", "program": "dft", "energy_above_hull_meV_per_atom": 20, "magnetic_order": "none"}, "notes_on_the_results": {"notes": ["The plasma frequency is 4.75 eV along a, 3.00 along c and 2.79 along b, with a root mean square of 3.62. On their own k-mesh, these sums have 0.31 states per eV and atom at the Fermi level.", "The resistivity times λ is 13.9 × 10⁻¹⁶ Ω m² along a, 34.0 along c and 39.1 along b, with a harmonic mean of 23.7."]}, "run_times": {"this_property": ["r²SCAN single point with band energies, 7 runs (14 atoms, 160 k-points): from 22 s (bands at 54 k-points) to 88 s (bands at 901 k-points) on 16 vCPUs (AMD EPYC), summing to 7.7 min.", "BoltzTraP2, band interpolation and Boltzmann transport, 4 runs (14 atoms, 6 bands): from 3 s (356 irreducible k-points) to 11 s (901 irreducible k-points) on 4 vCPUs (AMD EPYC), summing to 22 s.", "Together these used 2.1 vCPU-hours."]}}